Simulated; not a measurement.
{"film": "amorphous InGaZnO₄ of low density (5.53 g/cm³)", "defect": "an oxygen vacancy", "method": "Plane-wave PAW DFT in VASP 6.6.1, with the potentials In_d, Ga_d_GW, Zn, O and H, at 450 eV, in a periodic amorphous cell of about 72 metal atoms, made self-consistent at the one k-point (¼, ¼, ¼). Each run begins with a rough one in PBEsol, which in a charged cell gives a BRMIX warning, as it starts from neutral atoms. Every run is a single point at a structure that r²SCAN relaxed in our DFT code, in a cell that a learned potential had quenched. A defect's structure is a minimum from a search about one site. It needn't be the lowest there, nor its charge the stable one. The cell has one defect for about 100 O, and a uniform background cancels any charge. Its O are matched to the perfect film's by the least movement, which also names any vacant site, and a distance from the defect is from the nearest of that site and its H. r²SCAN and LAK are meta-GGAs, and HSE06 is a screened hybrid. A shift is a core electron's binding energy, as XPS sees it, less its element's mean in the perfect cell. An initial-state shift has no hole, and is that of the depth of r²SCAN's 1s level, for the metals too. A shift with the hole comes from the cost in total energy of taking an electron from one atom's O 1s, In 3d, Ga 2p or Zn 2p shell and out of the cell, while the valence electrons relax, without spin, and the atoms and the other core electrons are held. That cost less the 1s level's depth is set against its mean over eight O, or two atoms of that metal, drawn at random from the perfect cell, and the difference is added to the initial-state shift. A defect's cell is aligned with the perfect one on the levels of the half of the atoms that lie furthest from the defect. The atoms described are any hydroxyl's O, the nearest metal to any H on metal and, where electrons are trapped, the nearby metal or pair of metals whose spheres gain most s electrons in r²SCAN. Beside an H, those must also match the metals that hold the electrons in our DFT code. If that leaves no O or no metal, the most changed one is added, which is that within 4 Å whose 1s level the defect moves most, up or down. In, Ga and Zn count as bonded to O within 2.65, 2.35 and 2.5 Å, and to H within 2.45, 2.2 and 2.25, and H to O within 1.3.", "film's_making": "The film is modelled by 8 cubic, periodic and stoichiometric cells of 168 atoms, with no surface and no hydrogen of their own. A learned potential cooled each from a melt, at 10 K/ps from 1,900 to 700 K, in a swollen box that it then released, which left it less dense, with wider voids. r²SCAN relaxed the cells to zero pressure, though a cube keeps a shear stress of about 1 GPa, and aged them: it put a vacancy (neutral, and +2) or a proton at each O, or a hydride beside each metal atom, relaxed, undid that and relaxed again, and kept any form that was over 0.04 eV lower with no O–O or metal–metal bond. A wider search can still find lower ones. A sputtered or ALD film isn't made so, and its structure may differ.", "known_errors": "An initial-state shift can have the wrong sign beside a defect: in our first 450 or so defects, r²SCAN's hole added 0.4 to 1.0 eV at a hydroxyl, and took 0.3 to 1.0 eV from a metal with trapped electrons, 0.2 ± 0.1 from a hydride's metal and 0.1 ± 0.2 from an O beside a vacancy. Beside a charged defect that was alone, with no free carriers, the shifts would be roughly 0.2 eV higher for each positive charge and lower for each negative one, which can be 100% of them, and that isn't added. The few drawn atoms leave the zero of the shifts with a hole unsure by about 0.04 eV, or 8% of a shift of 0.5 eV. In five defects' cells, a cutoff of 600 eV or four k-points moved r²SCAN's shifts by at most 0.01 eV, or 2% of their mean size. Between gases, such shifts were within about 5% of those of PySCF with all electrons, though each metal had only two or three gases. No larger cell was tried, and no second code has repeated a film.", "lab_check": "Against hydroxyls' measured O 1s shifts in eight crystalline hydroxides and oxyhydroxides, r²SCAN's were 14% (0.16 eV) off on average, mostly too small, which passes our bar of 25%. LAK's and HSE06's were 12% off. In amorphous InGaZnO₄, ZnGa₂O₄ and ZnAl₂O₄, seven separations of O 1s from a metal's line, less the same in that metal's own oxide, were 92% (0.23 eV) off in r²SCAN, which misses that bar, though the sources themselves scatter by 0.1 to 0.3 eV. The shifts of metal–metal bonds in GaSe and InSe had the right sign and were 33% too small, but are too few for a test. No shift at a vacancy or a hydride was checked.", "series": "XPS shifts: oxygen vacancies in amorphous InGaZnO₄ of low density (5.53 g/cm³)", "cell": {"name": "cell 6, site 106", "atoms_with_no_defect": "In24 Ga24 Zn24 O96", "side_Å": 13.27, "film's_density_g/cm³": 5.53}, "charge": "0", "metals_about_the_vacant_site_in_the_perfect_film": "In2Ga", "atoms_within_4_Å_of_the_defect_or_described_below,_by_their_numbers_in_this_cell,_xyz_in_Å": "the vacant site: 0.00 0.00 0.00; In 2: 1.41 1.20 0.12; In 9: 0.58 -0.82 -1.77; O 149: 0.06 -2.33 -0.34; Ga 29: -0.19 -2.45 1.51; O 145: -0.03 2.66 1.51; O 143: 3.19 -0.17 0.29; O 121: -0.79 -0.14 -3.29; O 161: 2.27 1.32 2.23; O 77: 0.24 -1.57 3.08; O 129: -2.03 -2.35 1.58; O 134: 1.78 3.21 -0.43; O 98: 2.60 -1.63 -2.16; O 152: -2.30 -2.24 -1.97; Zn 70: -1.97 2.96 1.57; Zn 57: 0.84 2.18 3.22", "atoms": [{"line": "O 1s of atom 143", "is": "the most changed O within 4 Å", "neighbours_(and_how_many_O_each_metal_has)": "Ga at 1.82 Å (4 O), In at 2.04 Å (5 O), In at 2.26 Å (4 O)", "from_the_defect_Å": 3.21, "in_the_perfect_film": "Ga at 1.84 Å (4 O), In at 2.07 Å (5 O), In at 2.15 Å (5 O)", "moved_from_there_Å": 0.18, "initial-state_shift_in_r²SCAN_eV": -0.46, "of_which_the_change_from_the_perfect_film_eV": -0.43, "shift_with_the_hole_eV": {"r²SCAN": -0.61, "LAK": -0.59, "HSE06": -0.62}}, {"line": "In 3d of atom 2", "is": "a metal with a share of the trapped electrons", "neighbours": "O at 2.12, 2.26, 2.29 and 2.48 Å; nearest metal In at 2.89 Å", "from_the_defect_Å": 1.85, "in_the_perfect_film": "O at 2.06, 2.07, 2.15, 2.16 and 2.29 Å; nearest metal Ga at 2.95 Å", "moved_from_there_Å": 0.39, "s_electrons_gained_in_r²SCAN": 0.15, "initial-state_shift_in_r²SCAN_eV": 0.45, "of_which_the_change_from_the_perfect_film_eV": 0.1, "shift_with_the_hole_eV": {"r²SCAN": -0.07, "LAK": -0.05, "HSE06": -0.1}}, {"line": "In 3d of atom 9", "is": "a metal with a share of the trapped electrons", "neighbours": "O at 2.15, 2.16, 2.21 and 2.23 Å; nearest metal In at 2.89 Å", "from_the_defect_Å": 2.04, "in_the_perfect_film": "O at 2.09, 2.16, 2.16, 2.18, 2.18 and 2.52 Å; nearest metal Ga at 3.06 Å", "moved_from_there_Å": 0.48, "s_electrons_gained_in_r²SCAN": 0.09, "initial-state_shift_in_r²SCAN_eV": 0.19, "of_which_the_change_from_the_perfect_film_eV": 0.24, "shift_with_the_hole_eV": {"r²SCAN": -0.29, "LAK": -0.32, "HSE06": -0.34}}], "other_atoms_within_4_Å": {"columns": "the atom (and its neighbours), its distance from the defect in Å, its initial-state shift in r²SCAN, and the change in that from the perfect film, in eV", "rows": ["O 149 (In2GaZn) 2.36 0.10 0.14", "Ga 29 (4 O) 2.88 0.21 0.00", "O 145 (InGaZn2) 3.06 0.11 -0.20", "O 121 (In2Zn2) 3.39 -0.23 -0.05", "O 161 (InGaZn2) 3.45 0.13 -0.14", "O 77 (InGa2) 3.46 0.04 -0.10", "O 129 (InGaZn) 3.49 0.34 0.04", "O 134 (In2Ga) 3.70 -0.24 -0.33", "O 98 (In2Ga) 3.75 -0.40 -0.12", "O 152 (In2Zn, was In3Zn) 3.77 -0.43 -0.16", "Zn 70 (4 O) 3.89 -0.44 -0.13", "Zn 57 (4 O) 3.98 0.22 -0.02"]}, "initial-state_shifts_in_r²SCAN_of_the_cell's_95_O": {"mean_change_from_the_perfect_film_of_the_10_within_4_Å_eV": -0.14, "greatest_eV": {"here": 0.8, "at_the_same_sites_in_the_perfect_film": 0.86}, "number_over_+0.8_eV": {"here": 1, "at_the_same_sites_in_the_perfect_film": 1}}, "mean_seconds_for_one_hole_on_16_vCPUs,_with_the_last_two_starting_from_r²SCAN's_orbitals": {"the start in PBEsol": 276, "r²SCAN": 461, "LAK": 563, "HSE06": 2703}, "run_times": ["r²SCAN ground state, with core levels and field gradients, in VASP, 2 runs (167 to 168 atoms): 676 to 847 s each on 16 vCPUs (AMD EPYC, Intel Xeon).", "single points with a core hole in r²SCAN, then LAK, then HSE06, in VASP, 3 runs (167 atoms): 3,879 to 4,132 s each on 16 vCPUs (AMD EPYC, Intel Xeon).", "LAK ground state, with core levels and field gradients, in VASP (167 atoms): 802 s on 16 vCPUs (AMD EPYC).", "HSE06 ground state, with core levels and field gradients, in VASP (167 atoms): 3,086 s on 16 vCPUs (Intel Xeon)."]}